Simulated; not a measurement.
{"material": "amorphous Ta₆₀Si₄₀", "nominal_atomic_percent": {"Si": 40, "Ta": 60}, "how_its_cells_were_made": "The learned potential PET-MAD-S 1.6 cooled 6 melts of about 100 atoms (starting temperature 2900 to 3500 K) at 31 to 38 K/ps, with its pressure corrected to DFT's, to 45% of their starting temperature, and then to 300 K in a few ps. VASP, in r²SCAN at one k-point, without spin, then relaxed each glass's atoms and volume at 0 K. So fast a quench leaves more disorder than a real glass has, and the composition may really crystallise or unmix.", "cell": "Number 5 of 6. One cell's values scatter about the glass's.", "atoms_in_the_cell": {"Si": 40, "Ta": 60}, "structure": {"method": "A learned potential's quench, relaxed in r²SCAN by VASP.", "cubic_cell_side_angstrom": 11.753, "positions_angstrom": {"Si": [[7.17, 6.66, 7.81], [0.12, 0.56, 7.57], [5.47, 9.87, 0.02], [6.66, 1.38, 7.95], [6.79, 3.67, 3.87], [4.52, 4.58, 4.57], [0.37, 7.8, 8.82], [8.63, 10.26, 9.41], [6.94, 5.3, 11.09], [11.45, 10.03, 4.41], [2.91, 6.43, 4.62], [9.41, 6.95, 5.33], [6.69, 7.97, 0.96], [8.37, 0.16, 4.51], [3.3, 2.19, 11.73], [1.06, 2.75, 5.13], [4.08, 5.54, 1.72], [6.18, 8.73, 5.16], [4.09, 0.29, 2.38], [7.27, 9.48, 7.46], [7.77, 0.52, 1.82], [9.47, 8.8, 1.41], [9.88, 3.86, 1.3], [9.09, 2.57, 8.31], [10.4, 3.45, 5.12], [3.91, 8.98, 9.71], [4.12, 4.24, 8.41], [10.4, 11.01, 11.2], [5.3, 6.35, 9.4], [4.11, 0.24, 6.92], [8.81, 6.18, 9.66], [10.78, 10.41, 6.64], [0.57, 5.69, 7.68], [1.85, 1.3, 10.09], [6.64, 5.65, 2.46], [6.62, 2.9, 10.67], [1.97, 5.65, 11.62], [11.48, 7.49, 0.64], [2.21, 1.98, 2.07], [0.64, 9.57, 1.88]], "Ta": [[10.0, 8.4, 10.58], [4.76, 6.23, 6.77], [3.46, 11.28, 11.21], [2.75, 6.51, 9.21], [11.45, 10.24, 9.05], [8.13, 0.95, 10.25], [8.83, 9.53, 5.21], [5.71, 0.93, 0.34], [4.51, 9.37, 7.19], [4.53, 3.07, 2.18], [1.5, 8.75, 11.0], [2.2, 4.29, 3.29], [11.39, 5.73, 10.26], [2.52, 4.49, 6.4], [9.23, 3.76, 10.55], [2.52, 10.96, 8.71], [6.15, 1.29, 3.65], [9.37, 8.13, 7.89], [6.41, 11.39, 5.97], [2.33, 7.8, 6.78], [8.88, 0.08, 7.42], [10.83, 7.72, 3.25], [9.38, 5.11, 7.17], [7.89, 7.74, 3.28], [11.04, 1.44, 9.78], [11.63, 2.44, 2.78], [4.55, 4.36, 11.07], [1.94, 8.78, 4.18], [10.12, 11.13, 2.52], [8.92, 6.3, 0.73], [3.42, 1.69, 4.65], [5.87, 10.89, 9.27], [6.36, 10.25, 2.78], [11.48, 3.2, 7.41], [9.16, 5.05, 3.55], [4.25, 7.37, 11.7], [5.18, 2.85, 6.42], [9.9, 1.44, 0.63], [7.97, 10.36, 0.16], [6.83, 4.1, 8.42], [4.2, 10.53, 4.53], [0.01, 5.35, 1.82], [0.51, 3.17, 0.11], [2.32, 1.94, 7.5], [4.97, 7.68, 3.0], [3.26, 9.69, 1.71], [8.08, 2.57, 5.91], [1.71, 10.83, 6.11], [10.87, 0.83, 5.11], [1.98, 7.15, 2.05], [1.51, 11.59, 3.4], [6.99, 5.73, 5.34], [0.89, 0.12, 0.59], [4.49, 1.79, 9.39], [11.54, 8.11, 6.18], [0.22, 5.54, 4.91], [6.94, 8.25, 10.06], [8.99, 2.23, 3.24], [1.87, 3.85, 9.58], [7.33, 3.44, 1.27]]}}, "density": {"method": "The volume that VASP's r²SCAN gave after the learned potential's quench.", "known_error": "Against 31 measured amorphous metals it was 3% high on average, and its root-mean-square error in a change was 9%.", "g_per_cm3": 12.3}, "resistivity": {"method": "Calculated by the Kubo–Greenwood formula, in r²SCAN without spin, by our plane-wave PAW DFT code, at 500 eV on a shifted 3×3×3 mesh. The formula's delta function is broadened to a half-width of 0.1 eV at 1/e of its height. The conductivity is averaged over the axes. The structure is VASP's relaxed one, with no thermal motion, so the temperature enters only by the Fermi function. Spin–orbit coupling, localisation beyond the cell, and a real sample's impurities, voids and surfaces are left out.", "known_error": "It narrowly missed our bar on 93 measured amorphous metals with under 40% of Mn, Fe and Co. It was about 10% low on average, and the root-mean-square error of the logarithm was 26% (32% among films), against 53% for one constant. By a split made afterwards, the 71 that are based on transition metals give 21% against 28%, with 83% of clearly different pairs in the right order, where our bar is 85%. All ten that measure over 300 µΩ cm came out at 0.4 to 0.7 of that. Only one of the 93 held nitrogen, and none was a boride or phosphide of an early transition metal.", "at_300_k_microohm_cm": 169.0, "at_other_broadenings_microohm_cm": {"0.05 eV": 163.0, "0.2 eV": 175.0, "0.4 eV": 176.0}, "notes_on_the_results": {"cautions": ["Among the checked alloys that were calculated at 100 to 200 µΩ cm, one constant did as well as this method (22%), so a small difference from another such alloy may not be real."]}}, "density_of_states": {"method": "Our sums over the same levels, in r²SCAN without spin, by our plane-wave PAW DFT code, each broadened by exp(−x²/s²) with s = 0.15 eV, and counting both spins.", "known_error": "It wasn't checked against measurements. A measured Sommerfeld coefficient is larger than the bare one, by the electrons' coupling to vibrations and spins.", "at_the_fermi_level_per_ev_and_atom": 0.51}, "run_times": ["r²SCAN ground state and Kubo–Greenwood sums in our DFT code (100 atoms): 203 s on 16 vCPUs (AMD EPYC)."]}